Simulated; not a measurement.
{"formula": "MgCd4S5", "space_group": "I-4", "property": "lattice thermal conductivity", "of": {"temperature_K": 600}, "method": {"name": "the phonons' Boltzmann equation with three-phonon, four-phonon and isotope scattering, and wave-like tunnelling between branches, on forces from r²SCAN+rVV10", "program": "The DFT code, phono3py 4.13 and FourPhonon 1.3, with our own scripts for the force constants", "known_error": "In our tests near 300 K, some in PBEsol, crystals that were too anharmonic for this method or had imaginary modes came out at 0.3 to 4 times the measured value."}, "notes": ["Mg and Cd are ordered here on sites with like surroundings, over which a real sample may mix them at random. The conductivity is the ordered model's. Scattering by disorder is left out, so the disordered alloy's may be several times lower, above all where it mixes unlike masses.", "An element's sites are numbered in the order in which the structure lists them.", "Wavevectors q are in the reciprocal axes of the conventional cell.", "The remaining notes are on the crystal's structure and ground state.", "The gap in r²SCAN+rVV10 is typically 20 to 30% too narrow, by our tests."], "caution": "Some of these results are doubtful; see the notes after them.", "structure": {"cell": {"a": 9.181, "c": 5.81}, "sites": [["Mg", "2a", 0, 0, 0], ["Cd", "8g", 0.1005, 0.2981, 0.5008], ["S", "2c", 0, 0.5, 0.25], ["S", "8g", 0.0966, 0.8053, 0.7585]], "relaxed_in": "r²SCAN+rVV10", "starting_structure": "a calculated one, made by putting other elements into a structure from the Materials Project or the Crystallography Open Database and relaxing it with the learned potential PET-OMat"}, "values": {"conductivity_W_per_m_K": null}, "ground_state": {"method": "r²SCAN+rVV10", "program": "dft", "energy_above_hull_meV_per_atom": 14, "magnetic_order": "none"}, "notes_on_the_results": {"notes": ["The conductivity isn't settled, since in displacements as large as thermal motion's at 600 K the cubic forces are 32.1% of the harmonic ones, and we trust force constants of the lattice at rest only up to 30%. Its phonons' widths are on average 3.2% of their frequencies. The fitted force constants give no imaginary phonon.", "The solution itself came to 2.87 W/(m K), as a mean over directions. That and the figures below may be far off, and count as no values. In our tests, crystals that were too anharmonic mostly came out at 0.4 to 0.9 times their measured conductivities, but CuI at 4 times. The force constants were fitted to the forces in 142 randomly displaced supercells, with Born charges found by perturbation theory with r²SCAN.", "By direction, the solution came to 3.08 W/(m K) in the plane of a and b, and 2.46 along c.", "The heat capacity is 1.65 MJ/(m³ K). In displacements as large as classical thermal motion's, the cubic forces are 32% of the harmonic ones. The strongest bonds set that figure, which says little of a loosely held atom. Over all the modes, most of which carry little heat, the phonons' widths are on average 3.2% of their frequencies, and would be 1.8% without four-phonon scattering. Four-phonon collisions make 33% of the scattering of those that carry the heat.", "Half of the heat is carried by phonons below 27 cm⁻¹, and nine tenths below 48, in a spectrum that reaches 368 and whose widest gap runs from 194 to 246. Half is carried by free paths of over 89 nm, in modes that hold 0.32% of the heat capacity. Half is carried by phonons that are faster than 2.3 km/s, and half by those that live longer than 34 ps. These medians follow whichever modes still carry the heat, so more scattering can raise them.", "By frequency, 24% of the heat is carried below 20 cm⁻¹, and from there, in steps of 10 cm⁻¹, the shares are 30, 26, 11, 3, 1 and 1%, with 4% above 80. By branch, counted from the lowest at each wavevector, the first 6 carry 29, 38, 25, 1, 1 and 1%, and the other 24 together 6%.", "These are the 8 modes with the largest shares of the heat on this mesh of 882 wavevectors, each with its number of equivalent wavevectors, its frequency, speed and lifetime, and their joint share: branch 3 at q = (1/7, 0, 0), ×4, 22 cm⁻¹, 4.3 km/s, 80 ps, 6.8%; branch 2 at q = (1/7, 0, 1/9), ×8, 20 cm⁻¹, 3.1 km/s, 65 ps, 5.9%; branch 3 at q = (1/7, 0, 1/9), ×8, 37 cm⁻¹, 4.3 km/s, 33 ps, 5.8%; branch 2 at q = (1/7, 1/7, 1/9), ×8, 21 cm⁻¹, 3.0 km/s, 60 ps, 4.3%; branch 1 at q = (1/7, 0, 0), ×4, 10 cm⁻¹, 2.4 km/s, 140 ps, 3.7%; branch 2 at q = (1/7, 0, 0), ×4, 12 cm⁻¹, 2.4 km/s, 120 ps, 3.4%; branch 3 at q = (1/7, 1/7, 0), ×4, 32 cm⁻¹, 4.2 km/s, 43 ps, 3.2%; branch 3 at q = (0, 0, 1/9), ×2, 27 cm⁻¹, 4.1 km/s, 61 ps, 3.1%. The modes nearest Γ also stand for the longer waves that the mesh misses, so their shares, and those of the lowest frequencies, depend on the mesh. The four-phonon rates are sampled at random, so the lifetime and share of a mode that is scattered mostly that way can be far off.", "It would be 56% higher without four-phonon scattering, 1% higher with one isotope of each element, and the same by relaxation times. Tunnelling between modes gives 5% of it, or 0.16 W/(m K), which is left out of the shares of the heat above. Our own correction for the longest sound waves, which phono3py's mesh samples poorly, gives 16% of the conductivity. In grains of 100 nm, whose walls scatter every phonon, it is 1.55 W/(m K), or 54% as much. Of the heat in those grains, tunnelling aside, half is carried below 35 cm⁻¹ and nine tenths below 67, and the lowest three branches carry 83%. With the bulk crystal's tunnelling, the conductivity within such a grain is 1.62 W/(m K) along a, 1.62 along b and 1.41 along c. Tunnelling isn't calculated again for the mean values without four-phonon scattering, with one isotope of each element and in grains, but is held at 0.16 W/(m K).", "By the fitted force constants, the lowest optical mode at Γ is 59 cm⁻¹, moving the atoms mostly perpendicular to c, with 88% of its kinetic energy on Cd and 12% on S; and the lowest mode of the waves that double the cell, at q = (1/2, 1/2, 0), is 38 cm⁻¹, moving the atoms mostly perpendicular to c, with 82% of its kinetic energy on Cd and 18% on S (11% on S2). Under 40 cm⁻¹ the fit can be off by tens of cm⁻¹, and can hide a weak instability.", "A separate calculation of its harmonic spectrum, by frozen waves, found no imaginary mode at its own wavevectors."]}, "run_times": {"this_property": ["Drawing of randomly displaced supercells: 2 s on 4 vCPUs (AMD EPYC).", "r²SCAN+rVV10 single point, 136 runs: from 9 s (40 atoms, 6 k-points) to 52 s (50 atoms, 3×3×3 k-mesh) on 16 vCPUs (AMD EPYC), summing to 36 min.", "r²SCAN+rVV10 single point, 10 runs (30 atoms, 2×2×2 k-mesh): 16 to 28 s each on 4 vCPUs (AMD EPYC), summing to 3.4 min.", "r²SCAN DFPT permittivity and Born charges with their ground state (10 atoms, 81 k-points, further k-points of its own for the field's response): 35 s on 16 vCPUs (AMD EPYC).", "phono3py and FourPhonon, phonon Boltzmann transport with three-phonon scattering and randomly sampled four-phonon processes, after a fit of force constants to given forces (10 atoms, 882 three-phonon q-points): 2.6 min on 16 vCPUs (AMD EPYC).", "Together these used 11 vCPU-hours."]}}